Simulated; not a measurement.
{"material": "amorphous Ge₂₃Sn₁₄Te₃₂Se₃₁", "nominal_atomic_percent": {"Ge": 23.0, "Se": 31.0, "Sn": 14.0, "Te": 32.0}, "how_its_cells_were_made": "A learned potential (a NEP) cooled 6 melts of about 100 atoms (starting temperature 1200 K) at 0.7 K/ps, under 0.3 GPa, and another, PET-MAD, annealed them. VASP, in r²SCAN+rVV10 without spin, then relaxed each glass's atoms and volume at 0 K. The melts were cooled under a load, which was chosen to bring six trial glasses near their measured densities. So fast a quench leaves more disorder than a real glass has, and the composition may really crystallise or unmix.", "cell": "Number 4 of 6. One cell's values scatter about the glass's.", "atoms_in_the_cell": {"Ge": 23, "Se": 31, "Sn": 14, "Te": 32}, "structure": {"method": "A learned potential's quench, last relaxed in r²SCAN+rVV10 by our DFT code.", "cubic_cell_side_angstrom": 14.55, "positions_angstrom": {"Ge": [[3.38, 4.95, 2.65], [1.78, 9.46, 6.11], [1.79, 4.42, 11.04], [10.13, 11.02, 5.83], [7.48, 9.06, 7.54], [2.03, 0.48, 11.61], [11.56, 11.16, 11.48], [1.31, 3.03, 4.81], [8.24, 14.4, 1.03], [13.54, 9.49, 8.24], [4.6, 13.1, 10.51], [13.89, 12.47, 6.46], [0.05, 0.78, 0.9], [11.37, 1.43, 1.91], [10.91, 4.69, 4.39], [7.99, 11.84, 3.59], [4.41, 11.9, 4.14], [7.12, 1.47, 9.08], [8.61, 5.7, 13.81], [10.63, 7.26, 6.84], [9.04, 6.21, 10.05], [11.84, 8.28, 13.46], [13.22, 2.73, 11.36]], "Se": [[7.29, 4.54, 12.21], [10.64, 3.34, 6.27], [10.08, 10.08, 13.05], [14.02, 5.01, 11.1], [10.1, 10.27, 3.64], [9.89, 14.41, 13.88], [2.92, 12.2, 2.33], [11.29, 6.29, 8.85], [7.84, 12.08, 1.07], [8.27, 8.8, 9.8], [7.94, 0.85, 11.27], [0.86, 5.24, 5.66], [2.46, 12.23, 10.08], [6.45, 8.46, 13.12], [10.42, 6.3, 12.36], [10.05, 12.31, 10.04], [5.08, 13.56, 12.79], [11.02, 2.83, 10.41], [12.49, 3.62, 2.97], [6.39, 11.75, 9.81], [13.83, 11.9, 8.73], [5.15, 8.82, 7.68], [8.8, 5.15, 3.29], [10.93, 9.57, 7.54], [8.54, 0.34, 7.53], [12.79, 9.26, 10.68], [7.88, 11.28, 6.68], [2.1, 3.46, 8.88], [6.41, 1.32, 0.56], [14.22, 1.74, 5.92], [12.06, 6.71, 5.03]], "Sn": [[11.11, 0.05, 8.86], [3.29, 5.52, 7.09], [11.12, 11.99, 0.53], [5.53, 9.16, 10.33], [4.37, 6.93, 13.58], [12.21, 4.9, 0.47], [7.95, 12.57, 12.1], [9.48, 2.69, 12.61], [5.45, 1.74, 12.48], [8.08, 2.64, 5.91], [4.15, 0.55, 2.19], [4.82, 10.94, 0.73], [0.52, 8.66, 12.48], [14.12, 3.88, 7.81]], "Te": [[9.15, 3.81, 1.07], [5.21, 3.16, 3.64], [3.23, 11.7, 6.53], [1.67, 13.88, 14.07], [13.9, 10.42, 0.07], [9.23, 0.61, 3.34], [13.12, 14.0, 2.56], [13.91, 7.89, 2.06], [11.13, 7.76, 1.48], [11.46, 13.4, 5.89], [12.74, 2.07, 13.88], [4.62, 0.76, 9.14], [2.52, 8.5, 3.83], [5.05, 4.74, 0.53], [1.76, 8.1, 8.29], [2.74, 8.77, 0.28], [6.01, 9.93, 3.44], [14.28, 0.75, 10.1], [3.5, 6.41, 10.96], [7.8, 7.74, 0.67], [3.72, 2.55, 5.89], [4.52, 6.7, 4.41], [1.4, 2.73, 2.18], [1.43, 14.03, 6.11], [0.44, 5.93, 0.47], [7.01, 3.94, 8.45], [8.16, 7.03, 6.08], [14.06, 10.29, 5.05], [13.21, 12.64, 12.85], [2.71, 10.66, 12.24], [2.16, 2.82, 13.03], [5.78, 14.06, 4.43]]}}, "density": {"method": "The volume that VASP's r²SCAN+rVV10 gave after the learned potential's quench.", "known_error": "It was about 4% under the measured density in 32 chalcogenide glasses and films.", "g_per_cm3": 5.32}, "thermal_conductivity": {"method": "Calculated by the harmonic theory of Allen and Feldman, in r²SCAN+rVV10 without spin, by our plane-wave PAW DFT code. That relaxed the cell's atoms again at its volume, to 0.003 eV/Å, and found its force constants by perturbation theory, at 300 eV and Γ. They were interpolated to 4×4×4 wavevectors, with the long-ranged forces of the Born charges. A mode's diffusivity sums its couplings to the others by the heat flux, and we gave that sum's delta function a Gaussian's standard deviation of 0.32 meV, which is four spacings of the lower half of the modes. The modes have Bose–Einstein statistics, and the structure is frozen at every temperature. Anharmonicity, the long free paths of sound waves, any electrons' heat and a film's interfaces are left out.", "known_error": "It usually reads low, and it failed its check on changes. For about 35 chalcogenide glasses and films at room temperature, it gave a median of about 0.75 of the measured value, and 0.6 to 1.15 for eight in ten. Most bulk selenides read about 0.7, as did Ge₂Sb₂Te₅, the best-measured film, while one laboratory's films and two Te-rich glasses mostly read high. It followed the changes among bulk Ge–Ga–Se glasses, but among like tellurides it did worse than assuming none. Other temperatures are unchecked, and many such glasses soften or crystallise below 600 K.", "at_300_k_w_per_m_k": 0.16, "along_x_y_and_z_at_300_k_w_per_m_k": [0.157, 0.164, 0.158], "by_temperature_w_per_m_k": {"100 K": 0.149, "150 K": 0.155, "200 K": 0.158, "250 K": 0.159, "300 K": 0.16, "400 K": 0.16, "500 K": 0.161, "600 K": 0.161}}, "dielectric_response": {"method": "Perturbation theory in r²SCAN+rVV10 by our DFT code, on one shifted k-point, with the ions' part from the harmonic modes at Γ. One soft mode can dominate that part in a cell.", "known_error": "These weren't checked against measurements, and defect levels in a quenched cell's gap can inflate them. In 99 chalcogenide cells the electronic constant was a median 6% above that of a method in VASP, and the static one 9%. In this cell, the program warned that the k-points may be too few for this response.", "electronic_dielectric_constant": 13.3, "static_dielectric_constant": 31.7, "mean_born_charges_e": {"Ge": 2.47, "Se": -2.14, "Sn": 3.32, "Te": -1.16}}, "run_times": ["r²SCAN+rVV10 relaxation, perturbation theory with a field and Allen–Feldman sums in our DFT code (100 atoms): 1,139 s on 16 vCPUs (AMD EPYC)."]}